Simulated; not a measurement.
{"formula": "ScRh6P4", "space_group": "P-6", "property": "phonon spectrum", "method": {"name": "harmonic phonons by finite displacements in r²SCAN", "program": "Our DFT code for the forces and phonopy 4.13 for the interpolation, with our own scripts for the force constants and sums", "known_error": "In our tests of r²SCAN, 11 of 136 crystals with a measured structure had an imaginary mode, and in 7 crystals whose lowest mode was at 20i to 73i cm⁻¹, VASP's lay within 9 cm⁻¹ of it."}, "notes": ["The force constants are from frozen waves at 6 distinct wavevectors, on a superlattice that is at least 13 Å across. The softest waves were calculated again with more k-points.", "The electrons are smeared by 0.15 eV, which weakens any anomaly that comes from the Fermi surface.", "The zone's boundary is listed only where a wave doubles the cell.", "In a metal an imaginary mode can depend on the functional: in our test on a compound without moments, one of about 70i cm⁻¹ in r²SCAN was a real 75 in PBEsol.", "The k-points can move a metal's low modes far: in our tests a denser mesh raised one by half in one metal, and made a large imaginary one real in another.", "The dispersion's lines are in the reciprocal axes of the conventional cell, and run from Γ up to the wave that doubles the primitive cell. A point with * is interpolated, which is least sure for the lowest branches, and can make a real mode imaginary.", "A negative frequency is an imaginary one."], "caution": "Some of these results are doubtful; see the notes after them.", "values": {"has_imaginary_modes": true, "most_imaginary_frequency_cm-1": -10, "most_imaginary_at": "M", "highest_frequency_cm-1": 470, "optical_frequencies_at_gamma_cm-1": [87, 87, 88, 118, 118, 150, 150, 155, 155, 161, 171, 171, 172, 193, 201, 203, 203, 219, 274, 274, 294, 307, 307, 311, 311, 329, 331, 435, 470, 470], "frequencies_at_zone_boundary_cm-1": {"M": [-10, 64, 76, 84, 96, 111, 120, 129, 143, 151, 157, 158, 164, 165, 177, 178, 183, 192, 200, 220, 229, 274, 277, 293, 304, 309, 314, 318, 324, 332, 442, 457, 461], "L": [70, 76, 106, 109, 114, 117, 135, 147, 148, 156, 159, 164, 172, 175, 180, 182, 192, 193, 210, 217, 221, 269, 279, 282, 288, 313, 338, 341, 344, 366, 428, 435, 444], "A": [84, 84, 103, 103, 115, 122, 122, 124, 124, 126, 162, 162, 162, 181, 189, 193, 193, 193, 212, 212, 227, 273, 273, 284, 284, 318, 343, 343, 348, 360, 424, 440, 440]}, "dispersion_cm-1": {"(ζ, 0, 0)": {"ζ = 0": [0, 0, 0, 87, 87, 88, 118, 118, 150, 150, 155, 155, 161, 171, 171, 172, 193, 201, 203, 203, 219, 274, 274, 294, 307, 307, 311, 311, 329, 331, 435, 470, 470], "ζ = 1/4*": [4, 45, 75, 76, 91, 96, 117, 128, 136, 149, 157, 157, 159, 168, 176, 181, 188, 194, 208, 211, 223, 273, 276, 293, 305, 308, 313, 314, 327, 332, 438, 465, 466], "ζ = 1/2": [-10, 64, 76, 84, 96, 111, 120, 129, 143, 151, 157, 158, 164, 165, 177, 178, 183, 192, 200, 220, 229, 274, 277, 293, 304, 309, 314, 318, 324, 332, 442, 457, 461]}, "(ζ, ζ, 0)": {"ζ = 0": [0, 0, 0, 87, 87, 88, 118, 118, 150, 150, 155, 155, 161, 171, 171, 172, 193, 201, 203, 203, 219, 274, 274, 294, 307, 307, 311, 311, 329, 331, 435, 470, 470], "ζ = 1/3*": [15, 52, 85, 93, 98, 101, 118, 138, 143, 157, 158, 160, 165, 173, 174, 174, 175, 183, 212, 221, 224, 273, 281, 293, 303, 309, 316, 317, 323, 332, 446, 452, 460], "ζ = 1/2": [-10, 64, 76, 84, 96, 111, 120, 129, 143, 151, 157, 158, 164, 165, 177, 178, 183, 192, 200, 220, 229, 274, 277, 293, 304, 309, 314, 318, 324, 332, 442, 457, 461]}, "(0, 0, ζ)": {"ζ = 0": [0, 0, 0, 87, 87, 88, 118, 118, 150, 150, 155, 155, 161, 171, 171, 172, 193, 201, 203, 203, 219, 274, 274, 294, 307, 307, 311, 311, 329, 331, 435, 470, 470], "ζ = 1/12*": [-8, -8, 38, 92, 93, 93, 118, 118, 146, 146, 153, 153, 160, 174, 175, 175, 191, 202, 202, 204, 219, 274, 274, 297, 304, 304, 315, 315, 320, 341, 435, 468, 468], "ζ = 1/4": [47, 47, 86, 109, 109, 115, 115, 117, 134, 134, 161, 161, 164, 170, 187, 187, 192, 199, 199, 202, 227, 272, 272, 293, 293, 309, 319, 331, 331, 358, 431, 455, 455], "ζ = 1/2": [84, 84, 103, 103, 115, 122, 122, 124, 124, 126, 162, 162, 162, 181, 189, 193, 193, 193, 212, 212, 227, 273, 273, 284, 284, 318, 343, 343, 348, 360, 424, 440, 440]}}, "density_of_states": {"bin_width_cm-1": 25, "percent_of_modes": [1, 1, 3, 8, 8, 9, 14, 12, 9, 1, 3, 7, 8, 7, 2, 0, 0, 6, 3], "percent_imaginary": "<0.1"}, "mean_frequency_cm-1": null, "zero_point_energy_meV_per_atom": null, "vibrational_entropy_J_per_K_mol_atoms": null, "isochoric_heat_capacity_J_per_K_mol_atoms": null}, "structure": {"cell": {"a": 6.949, "c": 3.683}, "sites": [["Sc", "1a", 0, 0, 0], ["Rh", "3j", 0.4947, 0.066, 0], ["Rh", "3k", 0.1738, 0.7842, 0.5], ["P", "1c", "1/3", "2/3", 0], ["P", "3k", 0.3649, 0.1703, 0.5]], "relaxed_in": "r²SCAN", "starting_structure": "a calculated one from the Materials Project"}, "ground_state": {"method": "r²SCAN", "program": "our DFT code", "energy_above_hull_meV_per_atom": 46, "magnetic_order": "none"}, "notes_on_the_results": {"notes": ["There are imaginary modes at 1 of the 6 wavevectors that were calculated. The lowest calculated mode is 10i cm⁻¹ at M. It has 85% of its kinetic energy on Rh and 13% on P, and moves the atoms mostly along c. Rh moves furthest. So the crystal, as calculated, would probably distort at 0 K, unless zero-point motion prevents it. Heat can make such a structure stable, which harmonic phonons can't show.", "The sums over the modes don't count as values, since they need every mode to be real. With every imaginary mode taken as a real one of the same size, the sums over the zone give a mean frequency of 219 cm⁻¹, a zero-point energy of 40.7 meV per atom, and at 298 K an entropy of 28.3 and a heat capacity of 22.4 J/(K·mol of atoms). The lowest gap in the spectrum runs from 229 to 268 cm⁻¹.", "The remaining notes are on the crystal's structure and ground state.", "Learned potentials relaxed some other structures of this formula and put them higher, and DFT didn't calculate them, so one may still be lower."]}, "run_times": {"this_property": ["Our DFT code, r²SCAN single point (11 atoms, 768 k-points): 67 s on 4 vCPUs (Intel Xeon).", "Our DFT code, r²SCAN single point, 108 runs: from 20 s (11 atoms, 768 k-points) to 7.0 min (44 atoms, 192 k-points) on 16 vCPUs, summing to 3.8 h.", "phonopy, phonon spectrum and thermal properties from given force constants (11 atoms): 2 s on 4 vCPUs (AMD EPYC).", "phonopy, phonon density of states from given force constants (11 atoms): 2 s on 4 vCPUs (AMD EPYC).", "phonopy, phonon dispersion from given force constants (11 atoms): 2 s on 4 vCPUs (Intel Xeon).", "Together these used 61 vCPU-hours."]}}